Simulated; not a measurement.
{"formula": "LiMgWF6", "space_group": "P-31c", "property": "magnetic ground state among collinear orders", "method": {"name": "r²SCAN+U (U = 3 eV on W)", "program": "dft", "known_error": "On oxides and halides with a U in our tests, it told rightly whether a magnet has a net moment or is an antiferromagnet in 158 of 184, missed measured ordered moments by 0.3 μB on average, and gave an order to 10 of 11 that really have none. Its competing phases and elements may have used any of our builds. Put on one zero, their energies agreed within 0.13 meV per atom in nine of ten, but about one magnetic run in fifty ended in another state."}, "notes": ["The moments are spins alone, and a site's is that within a sphere whose radius is about 0.4 of its atom's shortest bond. That holds only a third to three quarters of a 4d or 5d ion's spin.", "The values with spin–orbit coupling rest on a further run, with no atom moved and the spins started along c. All the others leave it out.", "The gap in r²SCAN+U may be too narrow, but a U on Mo or W can also open a gap in a crystal that is really a metal.", "The magnetic orders were compared without spin–orbit coupling, which is strong on W, and can change which is lowest."], "caution": "Some of these results are doubtful; see the notes after them.", "values": {"magnetic_order": "antiferromagnetic", "kind_of_order_is_decided_in_this_method": true, "net_moment_μB_per_formula_unit": 0.0, "site_moments_μB": {"W": [1.52, -1.52]}, "with_spin_orbit": {"sizes_of_spin_moments_μB": {"W": 1.49}}, "without_it_on_the_same_k_points": {"sizes_of_spin_moments_μB": {"W": 1.52}}, "list_of_orders": [{"order": "the ground state's order (spins opposed in all of the W–W pairs at 5.27 Å and none at 5.32 Å)", "energy_meV_per_magnetic_atom": -1.3}, {"order": "spins opposed in 2/3 of the W–W pairs at 5.27 Å and 2/3 at 5.32 Å", "energy_meV_per_magnetic_atom": -1.0}, {"order": "spins opposed in half of the W–W pairs at 5.27 Å and 2/3 at 5.32 Å", "energy_meV_per_magnetic_atom": -0.8}, {"order": "spins opposed in half of the W–W pairs at 5.27 Å and none at 5.32 Å", "energy_meV_per_magnetic_atom": -0.7}, {"order": "parallel spins", "energy_meV_per_magnetic_atom": 0}]}, "structure": {"cell": {"a": 5.325, "c": 8.556}, "sites": [["Li", "2b", 0, 0, 0], ["Mg", "2c", "1/3", "2/3", 0.25], ["W", "2d", "2/3", "1/3", 0.25], ["F", "12i", -0.0133, 0.3317, 0.631]], "relaxed_in": "r²SCAN+U (U = 3 eV on W)", "starting_structure": "a guess, made by putting other elements into a known structure and scaling its cell"}, "ground_state": {"method": "r²SCAN+U", "program": "dft", "energy_above_hull_meV_per_atom": 85}, "notes_on_the_results": {"notes": ["By their coarse meshes of k-points, the list's energies can be several meV off.", "The crystal's relaxation moved far from the starting structure.", "The lowest calculated mixture of competing phases rests on the fitted energy of W, with which that metal's compounds are usually off by 0.1 eV for each of its atoms, and seldom by over 0.3. Alloys and other metal-rich compounds of W are left out in r²SCAN+U, and one of them might lower the mixture.", "Spins are opposed in all of the W–W pairs at 5.27 Å and in none at 5.32 Å. The spins form alternating (001) layers, 4.3 Å apart.", "This is the lowest state found from 12 collinear starts. The list's distances and energies, per W, are from rougher runs with fewer k-points, on the structure relaxed from parallel spins. With the full k-points, and relaxed only where that promised a gain, this state lies 1.3 meV per W below parallel spins. Relaxing this order promised next to no gain, so its structure is the one to which the parallel start relaxed. The list leaves out further states, from −0.5 up."]}}